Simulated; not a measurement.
{"formula": "LaGe2", "space_group": "I4_1/amd", "property": "plasma frequency and Fermi velocity", "method": {"name": "r²SCAN", "program": "The DFT code and BoltzTraP2 26.3.1", "known_error": "In our tests on 28 metals, its plasma frequencies missed the measured ones by 13% in the median and were mostly too high, most of all in the magnets Fe and FeSn, at 1.7 and 2.6 times the measured."}, "notes": ["BoltzTraP2 interpolated the bands from 840 irreducible k-points. The sums over the Fermi surface are at 300 K, without spin–orbit coupling. The plasma frequency is Drude's, unscreened. All electrons are taken to have one mean free path λ, which isn't calculated. Correlations that make electrons heavier are left out."], "values": {"plasma_frequency_eV": 4.22, "rms_fermi_velocity_1e5_m_per_s": 6.57, "resistivity_times_mean_free_path_1e-16_ohm_m2": 19.0, "lowest_plasma_frequency_eV": 3.95, "highest_plasma_frequency_eV": 4.72, "resistivity_times_mean_free_path_along_best_axis_1e-16_ohm_m2": 16.3, "resistivity_times_mean_free_path_along_worst_axis_1e-16_ohm_m2": 20.7}, "structure": {"origin_choice": 2, "cell": {"a": 4.321, "c": 15.51}, "sites": [["La", "4a", 0, 0.75, 0.125], ["Ge", "8e", 0, 0.25, 0.2932]], "relaxed_in": "r²SCAN", "starting_structure": "a calculated one from the Materials Project"}, "ground_state": {"method": "r²SCAN", "program": "dft", "energy_above_hull_meV_per_atom": 16, "magnetic_order": "none"}, "notes_on_the_results": {"notes": ["The plasma frequency is 3.95 eV in the ab plane and 4.72 along c, with a root mean square of 4.22.", "The resistivity times λ is 20.7 × 10⁻¹⁶ Ω m² in the ab plane and 16.3 along c, with a harmonic mean of 19.0."]}, "run_times": {"this_property": ["r²SCAN single point with band energies, 2 runs (6 atoms, 400 k-points): 7 s (bands at 60 k-points) and 10 s (bands at 161 k-points) on 4 vCPUs (AMD EPYC).", "r²SCAN single point with band energies, 5 runs (6 atoms, 400 k-points): from 6 s to 13 s (both of those: bands at 320 k-points) on 16 vCPUs, summing to 48 s.", "BoltzTraP2, band interpolation and Boltzmann transport, 4 runs (6 atoms): from 5 s (4 bands, 60 irreducible k-points) to 11 s (5 bands, 840 irreducible k-points) on 4 vCPUs (AMD EPYC), summing to 32 s.", "Together these used 16 vCPU-minutes."]}}